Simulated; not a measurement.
{"formula": "CuZn2GaSe4", "space_group": "R3m", "property": "electric field gradients and quadrupole couplings", "method": {"name": "r²SCAN", "program": "dft", "known_error": "In our tests on 74 crystals, 83 quadrupole couplings of various elements lay typically 10% from the measured ones, and within 25% four times in five, though small ones can be far off."}, "notes": ["The gradients are for atoms at rest. Vzz is the tensor's principal value of largest size. A coupling is the size of eQVzz/h, for the isotope's tabulated quadrupole moment Q (Stone, IAEA, INDC(NDS)-0833, 2021). A site's number counts its element's sites in the structure's order.", "The remaining notes are on the crystal's structure and ground state.", "r²SCAN puts Cu's and Ag's filled d levels too high, so such a compound's gap is typically 0.6 to 1.1 eV too narrow, and can close."], "caution": "Some of these results are doubtful; see the notes after them.", "values": {"sites": {"Cu": {"Vzz_1e21_V_per_m2": 5.23, "asymmetry": 0.0, "Vzz_axis": "along c", "isotope": "63Cu", "quadrupole_coupling_size_MHz": 27.8, "highest_NQR_line_MHz": 13.9}, "Zn1": {"Vzz_1e21_V_per_m2": -3.55, "asymmetry": 0.0, "isotope": "67Zn", "quadrupole_coupling_size_MHz": 10.5, "highest_NQR_line_MHz": 3.14}, "Zn2": {"Vzz_1e21_V_per_m2": -3.87, "asymmetry": 0.0, "isotope": "67Zn", "quadrupole_coupling_size_MHz": 11.4, "highest_NQR_line_MHz": 3.43}, "Ga": {"Vzz_1e21_V_per_m2": -1.24, "asymmetry": 0.0, "isotope": "69Ga", "quadrupole_coupling_size_MHz": 5.11, "highest_NQR_line_MHz": 2.56}, "Se1": {"Vzz_1e21_V_per_m2": -18.0, "asymmetry": 0.0}, "Se2": {"Vzz_1e21_V_per_m2": 3.5, "asymmetry": 0.0}, "Se3": {"Vzz_1e21_V_per_m2": 7.22, "asymmetry": 0.0}, "Se4": {"Vzz_1e21_V_per_m2": 10.8, "asymmetry": 0.0}}}, "structure": {"cell": {"a": 4.017, "c": 38.998}, "sites": [["Cu", "3a", 0, 0, 0], ["Zn", "3a", 0, 0, 0.2622], ["Zn", "3a", 0, 0, 0.5114], ["Ga", "3a", 0, 0, 0.7588], ["Se", "3a", 0, 0, 0.0683], ["Se", "3a", 0, 0, 0.3234], ["Se", "3a", 0, 0, 0.5723], ["Se", "3a", 0, 0, 0.8216]], "relaxed_in": "r²SCAN", "starting_structure": "a calculated one from the Alexandria database"}, "ground_state": {"method": "r²SCAN", "program": "dft", "energy_above_hull_meV_per_atom": 107, "magnetic_order": "none"}, "notes_on_the_results": {"notes": ["At Cu, a coarser mesh of k-points changes the gradient by 5%.", "By Löwdin's projections, Cu's d orbitals hold 9.76 electrons, and dxy + dx²−y² − (dxz + dyz)/2 − dz² is −0.07, with z along the axis of Vzz. These counts move charge from anions to cations, so they compare only between sites with like neighbours, and to about 0.03 electron. A positive imbalance makes Vzz more positive, but uneven p orbitals, which aren't counted, often outweigh it.", "At Zn1, Zn2, Ga, Se1, Se2, Se3 and Se4, a coarser mesh of k-points may change the gradient by up to a quarter, or by 0.04 × 10²¹ V/m² where it is small.", "The remaining notes are on the crystal's structure and ground state.", "Another structure of this formula, one from the Materials Project in space group I-42m, lies 103 meV per atom below the crystal."]}, "run_times": {"this_property": ["r²SCAN single point with electric field gradients (8 atoms, 2,646 k-points): 31 s on 16 vCPUs (AMD EPYC).", "r²SCAN single point with electric field gradients (8 atoms, 1,024 k-points): 48 s on 4 vCPUs (AMD EPYC).", "r²SCAN single point (8 atoms, 675 k-points): 44 s on 4 vCPUs (AMD EPYC).", "Together these used 14 vCPU-minutes."]}}